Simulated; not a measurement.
{"material": "amorphous Ge₄₈Te₅₂", "family": "selector and phase-change alloys", "design": {"base": "Ge", "second": "Te", "second_percent": 52, "third": null, "third_percent": 0, "fourth": null, "fourth_percent": 0}, "nominal_atomic_percent": {"Ge": 48.0, "Te": 52.0}, "method": "A learned potential (a NEP) cooled 6 melts of about 100 atoms (starting temperature 1200 K) at 0.7 to 2.1 K/ps, under 0.3 GPa, and another, PET-MAD, annealed them. r²SCAN+rVV10 then relaxed each glass's atoms and volume at 0 K. The melts were cooled under a load, which was chosen to bring six trial glasses near their measured densities. So fast a quench leaves more disorder than a real glass has, and the composition may really crystallise or unmix. The cells were relaxed in r²SCAN+rVV10 at one k-point, without spin, first by VASP and then more tightly by our DFT code, which moved a cell's atoms by up to 1.08 Å. The density, the neighbours, the spectrum and HSE06's levels are our DFT code's, of the cells as it left them. The moduli, the formation energy and any dielectric constant are VASP's, of the cells as VASP had left them. A cell counts as relaxed if no force is over 0.15 eV/Å. A learned potential proposes how the ions follow a strain or a field, and directions in which it slides are pinned. That can leave one cell's modulus a fifth too high. The moduli are Voigt's averages, an upper bound. Neighbours are counted within 0.4 Å of the sum of their covalent radii but not across four-membered rings, and their means are over the atoms. The mean bond length averages each kind of bond's median. The formation energy is from the elements' crystals and molecules, whose runs had their own cutoff and k-meshes, with no correction. The electrons' responses are plain r²SCAN's. The spectrum is our DFT code's, of independent electrons on a 2×2×2 mesh, with the empty bands raised by HSE06's shift. Tauc's line is fitted where α is 100,000 to 400,000 per cm. The index is at 1550 nm, from that spectrum alone. The index leaves out the defects' absorption, below the Tauc gap or under 0.25 eV in r²SCAN. A nearly gapless cell's index can be a fifth from the others'. The gap between a cell's HSE06 levels is left out where its gap at Γ in r²SCAN+rVV10 is under 0.25 eV, as such a cell may have a lower state with spin. In plain r²SCAN the mean gap of the cells whose HSE06 gaps are given is 0.40 eV at Γ, but 0.20 eV on the spectrum's mesh, so a gap at Γ can overstate a cell's band gap.", "check_against_measurements": {"summary": "Against measurements on chalcogenide films and glasses, this method's mean error, and its root-mean-square error in a change, were: density 3% low and 4% (32 cases, and 1 with no value); Young's modulus 14% low and 20% (32 cases); index 7% high and 11% (18 cases); dielectric constant κ 4% high and 24% (8 cases, and 2 with no value); Tauc gap 22% low and 29% (27 cases). Over amorphous materials of all sorts, they were 1% high and 2% for 50 bond lengths, and 1% high and 13% for 53 coordination numbers. Between like materials the Tauc gap did no better than predicting no change. There were too few cases to judge dielectric constant κ. No formation energy or thermal conductivity was compared. The check didn't have our DFT code's relaxation, spectra and levels, so the errors with those are untested.", "properties": {"density": {"bar": "met", "least_change_taken_as_resolved": "10%"}, "Young's modulus": {"bar": "missed, with an error in a change of 20%, against a bar of 13% and 44% for predicting no change", "least_change_taken_as_resolved": "22%"}, "refractive index": {"bar": "missed, with an error in a change of 11%, against a bar of 3.5% and 22% for predicting no change", "least_change_taken_as_resolved": "13%"}, "mean bond length": {"bar": "missed, with an error in a change of 2.7% among films, against a bar of 2% and 22% for predicting no change", "least_change_taken_as_resolved": "4%"}, "mean coordination number": {"bar": "missed, with an error in a change of 13% (15% among films), against a bar of 10% and 69% for predicting no change", "least_change_taken_as_resolved": "17%"}}, "failed": {"Tauc gap, between like materials": "an error in a change of 29%, against a bar of 9% and 24% for predicting no change"}}, "density_g_per_cm3": {"mean": 5.578, "standard_error": 0.052, "cells": 6}, "youngs_modulus_gpa": null, "refractive_index": {"mean": 4.683, "standard_error": 0.045, "cells": 6}, "mean_coordination": {"mean": 2.977, "standard_error": 0.016, "cells": 6}, "mean_bond_length_angstrom": {"mean": 2.705, "standard_error": 0.009, "cells": 6}, "formation_energy_ev_per_atom": {"mean": 0.061, "standard_error": 0.003, "cells": 6}, "reuss_lower_bound_on_youngs_modulus_gpa": null, "neighbours": {"Ge": {"Ge": {"number": 0.847, "median_distance_angstrom": 2.555}, "Te": {"number": 2.656, "median_distance_angstrom": 2.728}}, "Te": {"Ge": {"number": 2.452, "median_distance_angstrom": 2.728}, "Te": {"number": 0.038, "median_distance_angstrom": 2.908}}}, "each_cells_hse06_gap_between_levels_at_gamma_ev": [0.798, null, 0.417, 0.422, 0.706, null], "hse06_shift_of_the_spectrum_ev": 0.228, "each_cells_refractive_index": [4.757, 4.701, 4.859, 4.63, 4.719, 4.628], "notes_on_the_results": {"why_null": "Values of youngs_modulus_gpa and reuss_lower_bound_on_youngs_modulus_gpa that aren't known to be sound are left out.", "remarks": ["3 of the 6 melts showed Bragg peaks at first, and ended amorphous only when cooled again, faster.", "Cell 2 gave no response to a field. As VASP had left it, its gap in r²SCAN is under 0.25 eV, which is too narrow for a finite field.", "Cell 3 gave no response to a field. As VASP had left it, its gap in r²SCAN is under 0.25 eV, which is too narrow for a finite field.", "Cell 4 gave no response to a field. As VASP had left it, its gap in r²SCAN is under 0.25 eV, which is too narrow for a finite field.", "HSE06's highest filled and lowest empty levels at Γ may be a defect's.", "HSE06's shift is how much further apart it puts the six levels on each side of the gap, on average, than r²SCAN does.", "No Tauc gap is given, since the fitted line ends below the cells' lowest transitions.", "The cells that have a spectrum have a mean density of 5.578 g/cm³.", "These cells' mean spectrum absorbs at the index's wavelength (α is about 100,000 cm⁻¹), so that figure is the real part."]}, "run_times": ["melt and quench on a learned NEP in LAMMPS, and an anneal on PET-MAD-S 1.6, 6 runs (100 atoms): 941 to 1,327 s each on 4 vCPUs (AMD EPYC).", "r²SCAN+rVV10 relaxation in our DFT code, 6 runs (100 atoms): 84 to 244 s each on 8 vCPUs (AMD EPYC).", "r²SCAN optical spectrum and HSE06 levels in our DFT code, 6 runs (100 atoms): 118 to 364 s each on 16 vCPUs (AMD EPYC, Intel Xeon)."]}